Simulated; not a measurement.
{"formula": "TbSF", "space_group": "P4/nmm", "property": "phonon spectrum", "method": {"name": "harmonic phonons by finite displacements in r²SCAN", "program": "Our DFT code for the forces and phonopy 4.13 for the interpolation, with our own scripts for the force constants and sums", "known_error": "In our tests of r²SCAN on insulators without moments, the highest optical frequency at Γ, without any longitudinal shift, was typically 1.3% from the measured one (91 crystals) and the entropy at 298 K 1.2% (62), with nine in ten within about 6 and 4%, but one soft polar mode was 30% too low."}, "notes": ["The force constants are from frozen waves at 12 distinct wavevectors, on a superlattice that is at least 13 Å across.", "The LO–TO splitting is from Born charges and ε∞ found by perturbation theory in our DFT code with r²SCAN.", "The optical frequencies at Γ are without the shift of the longitudinal modes.", "The sums over the modes are given whether or not the crystal survives to each temperature, and leave out anharmonicity and thermal expansion.", "The sums also lack the part of the 4f electrons that are held in the core.", "An instability between the calculated wavevectors could be missed, as could a weak one to a uniform strain.", "The Debye temperature is that of a Debye spectrum with the same mean frequency, and can lie far from the usual one, which rests on the sound waves.", "The dispersion's lines are in the reciprocal axes of the conventional cell, and run from Γ up to the wave that doubles the primitive cell. A point with * is interpolated, which is least sure for the lowest branches, and can make a real mode imaginary. At ζ = 0 the longitudinal modes have their shift for that direction.", "Our tests of these vibrations against measurement had no crystal with a partly filled 4f shell in the core.", "The remaining notes are on the crystal's structure and ground state.", "Tb is calculated as trivalent, with its 4f electrons held in the core, so their moment and levels are left out. Its PAW file is pslibrary's, regenerated with an added f projector that was set by agreement with VASP.", "Tb's filled 4f level can really lie above the anions' bands, and narrow the gap greatly.", "The gap in r²SCAN is typically 20 to 30% too narrow, by our tests."], "structure": {"origin_choice": 2, "cell": {"a": 3.791, "c": 6.813}, "sites": [["Tb", "2c", 0.25, 0.25, 0.2265], ["S", "2c", 0.25, 0.25, 0.6459], ["F", "2a", 0.75, 0.25, 0]], "relaxed_in": "r²SCAN", "starting_structure": "a measured one from the Crystallography Open Database"}, "values": {"has_imaginary_modes": false, "highest_frequency_cm-1": 430, "optical_frequencies_at_gamma_cm-1": [89, 89, 161, 199, 202, 202, 220, 220, 264, 264, 278, 287, 330, 330, 370], "highest_longitudinal_frequency_at_gamma_cm-1": 425, "frequencies_at_zone_boundary_cm-1": {"Z": [62, 62, 67, 67, 103, 124, 203, 203, 214, 214, 268, 268, 279, 283, 304, 330, 330, 430], "R": [92, 92, 98, 98, 168, 168, 201, 201, 235, 235, 265, 265, 284, 284, 329, 329, 342, 342], "A": [94, 94, 118, 118, 149, 149, 180, 180, 238, 238, 239, 239, 268, 268, 320, 320, 370, 370], "M": [94, 94, 113, 113, 150, 150, 180, 180, 217, 217, 255, 255, 298, 298, 307, 307, 367, 367], "X": [97, 97, 107, 107, 157, 157, 223, 223, 237, 237, 258, 258, 283, 283, 319, 319, 347, 347]}, "dispersion_cm-1": {"(ζ, 0, 0)": {"ζ = 0": [0, 0, 0, 89, 89, 161, 199, 202, 215, 220, 264, 264, 278, 287, 330, 330, 340, 370], "ζ = 1/8*": [32, 36, 57, 91, 103, 156, 200, 205, 217, 226, 263, 264, 278, 289, 327, 330, 340, 369], "ζ = 1/4": [61, 67, 95, 107, 129, 143, 206, 214, 221, 241, 257, 262, 272, 299, 317, 327, 339, 365], "ζ = 3/8*": [86, 87, 98, 126, 142, 151, 216, 224, 225, 249, 259, 262, 263, 302, 312, 323, 339, 358], "ζ = 1/2": [97, 97, 107, 107, 157, 157, 223, 223, 237, 237, 258, 258, 283, 283, 319, 319, 347, 347]}, "(ζ, ζ, 0)": {"ζ = 0": [0, 0, 0, 89, 89, 161, 199, 202, 215, 220, 264, 264, 278, 287, 330, 330, 340, 370], "ζ = 1/8*": [44, 44, 82, 101, 105, 152, 199, 202, 221, 230, 256, 270, 283, 291, 316, 337, 338, 367], "ζ = 1/4": [75, 80, 124, 125, 127, 141, 192, 214, 218, 240, 240, 269, 287, 294, 307, 335, 350, 353], "ζ = 3/8*": [89, 103, 104, 125, 142, 152, 185, 212, 217, 225, 237, 245, 295, 303, 304, 326, 356, 363], "ζ = 1/2": [94, 94, 113, 113, 150, 150, 180, 180, 217, 217, 255, 255, 298, 298, 307, 307, 367, 367]}, "(0, 0, ζ)": {"ζ = 0": [0, 0, 0, 89, 89, 161, 202, 202, 220, 220, 264, 264, 278, 287, 305, 330, 330, 426], "ζ = 1/8*": [18, 18, 31, 87, 87, 158, 202, 202, 219, 219, 265, 265, 278, 287, 304, 330, 330, 426], "ζ = 1/4*": [35, 35, 60, 83, 83, 150, 202, 202, 217, 217, 266, 266, 279, 285, 304, 330, 330, 428], "ζ = 3/8*": [51, 51, 75, 75, 87, 136, 203, 203, 215, 215, 267, 267, 279, 284, 304, 330, 330, 429], "ζ = 1/2": [62, 62, 67, 67, 103, 124, 203, 203, 214, 214, 268, 268, 279, 283, 304, 330, 330, 430]}}, "density_of_states": {"bin_width_cm-1": 25, "percent_of_modes": [0, 1, 2, 12, 8, 5, 5, 4, 13, 8, 10, 9, 6, 10, 6, 1, 0, 0]}, "mean_frequency_cm-1": 220, "mean_frequency_by_element_cm-1": {"Tb": 122, "S": 260, "F": 278}, "debye_temperature_of_the_mean_frequency_K": 422, "widest_gap_cm-1": 12, "branch_groups": [{"branches": 6, "range_cm-1": [0, 168], "kinetic_energy_percent": {"Tb": 92}}, {"branches": 12, "range_cm-1": [180, 430], "kinetic_energy_percent": {"F": 48, "S": 48}}], "zero_point_energy_meV_per_atom": 40.9, "vibrational_free_energy_meV_per_atom": {"50 K": 41, "100 K": 38, "200 K": 24, "298 K": 1, "600 K": -114, "1000 K": -324}, "vibrational_entropy_J_per_K_mol_atoms": {"50 K": 2.0, "100 K": 7.6, "200 K": 18.9, "298 K": 27.4, "600 K": 43.9, "1000 K": 56.4}, "isochoric_heat_capacity_J_per_K_mol_atoms": {"50 K": 4.5, "100 K": 12.2, "200 K": 20.0, "298 K": 22.5, "600 K": 24.3, "1000 K": 24.7}, "isochoric_specific_heat_at_298_K_J_per_g_K": 0.321, "mean_on_site_force_constant_N_per_m": {"Tb": 160, "S": 134, "F": 91}, "rms_displacement_along_one_axis_at_298_K_Å": {"Tb": 0.069, "S": 0.073, "F": 0.087}, "rms_displacement_along_one_axis_at_0_K_Å": {"Tb": 0.032, "S": 0.047, "F": 0.059}, "rms_displacement_by_axis_at_298_K_Å": {"Tb": {"c": 0.073, "perpendicular to c": 0.066}, "S": {"c": 0.075, "perpendicular to c": 0.072}, "F": {"c": 0.083, "perpendicular to c": 0.089}}}, "ground_state": {"method": "r²SCAN", "program": "our DFT code", "energy_above_hull_meV_per_atom": 0, "magnetic_order_without_4f_moments": "none"}, "notes_on_the_results": {"notes": ["The zone's boundary is listed only where a wave doubles the cell. The softest mode there has 87% of its kinetic energy on Tb, and moves the atoms mostly perpendicular to c."]}, "run_times": {"this_property": ["Our DFT code, r²SCAN single point, 20 runs: from 7 s (6 atoms, 256 k-points) to 35 s (12 atoms, 128 k-points) on 4 vCPUs (AMD EPYC), summing to 8.6 min.", "Our DFT code, r²SCAN single point, 18 runs (24 atoms, 64 k-points): 14 to 21 s each on 16 vCPUs (AMD EPYC), summing to 5.0 min.", "Our DFT code, r²SCAN DFPT permittivity and Born charges with their ground state (6 atoms, 150 k-points, 600-point k-mesh for the field's response in a reduced basis, 1,568-point k-mesh for the sum of the electric susceptibility): 73 s on 4 vCPUs (AMD EPYC).", "phonopy, phonon spectrum and thermal properties from given force constants (6 atoms): 2 s on 4 vCPUs (Intel Xeon).", "phonopy, phonon density of states from given force constants (6 atoms): 2 s on 4 vCPUs (Intel Xeon).", "phonopy, phonon dispersion from given force constants (6 atoms): 2 s on 4 vCPUs (Intel Xeon).", "Together these used 2.0 vCPU-hours."]}}